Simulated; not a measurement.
{"formula": "La3Y7", "space_group": "C2/m", "property": "orbital make-up of the electronic states", "method": {"name": "r²SCAN, with Löwdin's projections of the states", "program": "our DFT code", "known_error": "In our tests on 61 crystals, our DFT code and VASP agreed within 0.05 eV on a centre and 1 point on a share nine times in ten, but another choice of orbitals often changes a share by 10 to 60% of itself, and typically moves a centre by 0.1 eV, or by 0.3 for an early metal's d and 0.7 for a metal's p."}, "notes": ["Our DFT code projects the states on free atoms' orbitals, made orthogonal by Löwdin's method, and our own script averages over energy, so counts and shares are approximate.", "A shell's centre is the mean energy of the middle 80% of its filled states, over all its element's atoms, and its marks are the means around their 10% and 90% points. Its count includes its share of the bonds, so a formally empty shell has one too.", "Energies are from the Fermi level, and states are counted down to −12 eV, or −17 for La 5d and Y 4d. A shell may have gaps between its marks, so its centre is a mean and needn't be a level. Weight in a distant band can pull a mark far out, and the centre too.", "Densities of states are of both spins, and are converged to about 5%, except beside narrow peaks and in dips. Those at the Fermi level are averaged over about 0.1 eV, so beside a steep edge they take in its tail.", "The rest of the states lies in shells that aren't named, such as most elements' outer s, or in no orbital, as between the atoms. Most metals' empty p shells aren't projected on, so their neighbours' counts and shares take in part of that weight.", "The d shells of La and Y are wide enough to take in part of the neighbours' states, so their weight in the filled states and at the Fermi level can be too high.", "The f shell of La is empty in the free atom, so its count is mixed in from other states, and its weight in the filled states and at the Fermi level depends much on the projection."], "caution": "The crystal's structure or ground state is in some doubt; see the notes after the results.", "values": {"filled_shells": {"La 5d": {"electrons_per_atom": 2.5, "centre_eV": -0.98, "lower_mark_eV": -2.0, "upper_mark_eV": -0.2}, "La 4f": {"electrons_per_atom": 0.1, "centre_eV": -0.51, "lower_mark_eV": -1.3, "upper_mark_eV": -0.1}, "Y 4d": {"electrons_per_atom": 1.9, "centre_eV": -0.87, "lower_mark_eV": -1.8, "upper_mark_eV": -0.2}}, "states_at_the_fermi_level_per_eV_per_atom": 1.15, "mean_states_per_eV_per_atom_in_ranges_from_the_fermi_level": {"−1.5 to 0 eV": 1.34, "−0.3 to 0 eV": 1.26, "0 to 0.3 eV": 1.26, "0 to 1.5 eV": 1.48}, "shares_at_the_fermi_level_percent": {"Y 4d": 61, "La 5d": 24, "La 4f": 3, "the rest": 12}, "states_at_the_fermi_level_per_eV_per_atom_of_its_element": {"La 5d": 0.9, "La 4f": 0.12, "Y 4d": 1.0}}, "structure": {"cell": {"a": 17.173, "b": 5.776, "c": 7.126, "beta": 101.89}, "sites": [["La", "2a", 0, 0, 0], ["La", "4i", 0.216, 0, 0.8498], ["Y", "2c", 0, 0, 0.5], ["Y", "4i", 0.2076, 0, 0.3591], ["Y", "4i", 0.3961, 0, 0.2069], ["Y", "4i", 0.407, 0, 0.697]], "relaxed_in": "r²SCAN", "starting_structure": "a calculated one from the Alexandria database"}, "ground_state": {"method": "r²SCAN", "program": "our DFT code", "energy_above_hull_meV_per_atom": 59, "magnetic_order": "antiferromagnetic"}, "notes_on_the_results": {"notes": ["Within 1.5 eV of the Fermi level the density of states, per eV and atom and averaged over about 0.1 eV, is highest (2.11) at the upper end of that range. Within 1.5 eV of the Fermi level it is lowest (0.85) at the lower end of that range.", "The remaining notes are on the crystal's structure and ground state.", "DFT often gives a metal weak moments that the real one lacks, so this one's may not be real."]}, "run_times": {"this_property": ["Our DFT code, r²SCAN single point with density of states, 2 runs (10 atoms, 245 k-points, 1,440-point k-mesh for the density of states, spin-polarised): 7.8 to 9.4 min each on 16 vCPUs (AMD EPYC)."]}}